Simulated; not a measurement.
{"formula": "Mg2TaNb2O8", "space_group": "P-1", "property": "electric field gradients and quadrupole couplings", "method": {"name": "r²SCAN", "program": "dft", "known_error": "In our tests on 74 crystals, 83 quadrupole couplings of various elements lay typically 10% from the measured ones, and within 25% four times in five, though small ones can be far off."}, "notes": ["The gradients are for atoms at rest. Vzz is the tensor's principal value of largest size. A coupling is the size of eQVzz/h, for the isotope's tabulated quadrupole moment Q (Stone, IAEA, INDC(NDS)-0833, 2021). A site's number counts its element's sites in the structure's order.", "Spin–orbit coupling is left out, which can move the gradients at and beside Ta. In our tests it moved some heavy elements' by next to nothing, and Bi's in Bi₂Se₃ by over half."], "caution": "Some of these results are doubtful; see the notes after them.", "structure": {"cell": {"a": 5.169, "b": 5.91, "c": 9.872, "alpha": 103.9, "beta": 93.61, "gamma": 91.63}, "sites": [["Mg", "2i", 0.2332, 0.0833, 0.4485], ["Mg", "2i", 0.2531, 0.6398, 0.5388], ["Ta", "2i", 0.2449, 0.8447, 0.0087], ["Nb", "2i", 0.2833, 0.253, 0.7531], ["Nb", "2i", 0.2821, 0.4931, 0.2322], ["O", "2i", 0.0609, 0.7017, 0.1358], ["O", "2i", 0.067, 0.4185, 0.632], ["O", "2i", 0.0958, 0.173, 0.1027], ["O", "2i", 0.1348, 0.9557, 0.617], ["O", "2i", 0.3779, 0.3447, 0.3807], ["O", "2i", 0.3918, 0.5875, 0.8864], ["O", "2i", 0.4106, 0.0489, 0.8854], ["O", "2i", 0.4287, 0.7971, 0.3814]], "relaxed_in": "r²SCAN", "starting_structure": "a calculated one from the Alexandria database"}, "values": {"sites": {"Mg1": {"Vzz_1e21_V_per_m2": 2.26, "asymmetry": 0.37, "isotope": "25Mg", "quadrupole_coupling_size_MHz": 10.9, "highest_NQR_line_MHz": 3.18}, "Mg2": {"Vzz_1e21_V_per_m2": -1.15, "asymmetry": 0.96, "isotope": "25Mg", "quadrupole_coupling_size_MHz": 5.54, "highest_NQR_line_MHz": 1.47}, "Ta": {"Vzz_1e21_V_per_m2": -16.8, "asymmetry": 0.12, "isotope": "181Ta", "quadrupole_coupling_size_MHz": 1288, "highest_NQR_line_MHz": 276}, "Nb1": {"Vzz_1e21_V_per_m2": 7.03, "asymmetry": 0.95, "Vzz_axis": "towards a neighbouring O", "isotope": "93Nb", "quadrupole_coupling_size_MHz": 54.4, "highest_NQR_line_MHz": 8.37}, "Nb2": {"Vzz_1e21_V_per_m2": 4.03, "asymmetry": 0.82, "Vzz_axis": "at 79° to its shortest bond (to O)", "isotope": "93Nb", "quadrupole_coupling_size_MHz": 31.2, "highest_NQR_line_MHz": 4.9}, "O1": {"Vzz_1e21_V_per_m2": 1.35, "asymmetry": 0.55, "isotope": "17O", "quadrupole_coupling_size_MHz": 0.837, "highest_NQR_line_MHz": 0.238}, "O2": {"Vzz_1e21_V_per_m2": -3.57, "asymmetry": 0.64, "isotope": "17O", "quadrupole_coupling_size_MHz": 2.21, "highest_NQR_line_MHz": 0.621}, "O3": {"Vzz_1e21_V_per_m2": -3.62, "asymmetry": 0.58, "isotope": "17O", "quadrupole_coupling_size_MHz": 2.24, "highest_NQR_line_MHz": 0.636}, "O4": {"Vzz_1e21_V_per_m2": 3.13, "asymmetry": 0.51, "isotope": "17O", "quadrupole_coupling_size_MHz": 1.94, "highest_NQR_line_MHz": 0.556}, "O5": {"Vzz_1e21_V_per_m2": 1.72, "asymmetry": 0.14, "isotope": "17O", "quadrupole_coupling_size_MHz": 1.06, "highest_NQR_line_MHz": 0.317}, "O6": {"Vzz_1e21_V_per_m2": 1.26, "asymmetry": 0.22, "isotope": "17O", "quadrupole_coupling_size_MHz": 0.78, "highest_NQR_line_MHz": 0.232}, "O7": {"Vzz_1e21_V_per_m2": -3.1, "asymmetry": 0.33, "isotope": "17O", "quadrupole_coupling_size_MHz": 1.92, "highest_NQR_line_MHz": 0.564}, "O8": {"Vzz_1e21_V_per_m2": -1.05, "asymmetry": 0.72, "isotope": "17O", "quadrupole_coupling_size_MHz": 0.65, "highest_NQR_line_MHz": 0.18}}}, "ground_state": {"method": "r²SCAN", "program": "dft", "energy_above_hull_meV_per_atom": 109, "magnetic_order": "none"}, "notes_on_the_results": {"notes": ["By Löwdin's projections, Nb1's d orbitals hold 3.35 electrons, and dxy + dx²−y² − (dxz + dyz)/2 − dz² is +0.45, with z along the axis of Vzz; Nb2's d orbitals hold 3.41 electrons, and dxy + dx²−y² − (dxz + dyz)/2 − dz² is −0.08, with z along the axis of Vzz. These counts move charge from anions to cations, so they compare only between sites with like neighbours, and to about 0.03 electron. A positive imbalance makes Vzz more positive, but uneven p orbitals, which aren't counted, often outweigh it.", "Where the asymmetry is near 1, Vzz's sign and axis say little.", "The remaining notes are on the crystal's structure and ground state.", "In r²SCAN, a gap as narrow as this crystal's is often half the real one, or less."]}, "run_times": {"this_property": ["r²SCAN single point with electric field gradients (26 atoms, 144 k-points): 19 s on 16 vCPUs (AMD EPYC).", "r²SCAN single point (26 atoms, 144 k-points): 19 s on 16 vCPUs (AMD EPYC).", "Together these used 10 vCPU-minutes."]}}